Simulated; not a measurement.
{"formula": "NiCo16FeS16", "space_group": "P4/mmm", "property": "orbital make-up of the electronic states", "method": {"name": "r²SCAN, with Löwdin's projections of the states", "program": "our DFT code", "known_error": "In our tests on 61 crystals, our DFT code and VASP agreed within 0.05 eV on a centre and 1 point on a share nine times in ten, but another choice of orbitals often changes a share by 10 to 60% of itself, and typically moves a centre by 0.1 eV, or by 0.3 for an early metal's d and 0.7 for a metal's p."}, "notes": ["Our DFT code projects the states on free atoms' orbitals, made orthogonal by Löwdin's method, and our own script averages over energy, so counts and shares are approximate.", "A shell's centre is the mean energy of the middle 80% of its filled states, over all its element's atoms, and its marks are the means around their 10% and 90% points. Its count includes its share of the bonds, so a formally empty shell has one too.", "Energies are from the Fermi level, and states are counted down to −12 eV, or −17 for S 3p. A shell may have gaps between its marks, so its centre is a mean and needn't be a level. Weight in a distant band can pull a mark far out, and the centre too.", "Densities of states are of both spins, and are converged to about 5%, except beside narrow peaks and in dips. Those at the Fermi level are averaged over about 0.1 eV, so beside a steep edge they take in its tail.", "The rest of the states lies in shells that aren't named, such as most elements' outer s, or in no orbital, as between the atoms. Most metals' empty p shells aren't projected on, so their neighbours' counts and shares take in part of that weight."], "caution": "The crystal's structure or ground state is in some doubt; see the notes after the results.", "values": {"filled_shells": {"Ni 3d": {"electrons_per_atom": 8.7, "centre_eV": -2.42, "lower_mark_eV": -4.6, "upper_mark_eV": -1.4}, "Co 3d": {"electrons_per_atom": 7.9, "centre_eV": -2.15, "lower_mark_eV": -5.3, "upper_mark_eV": -0.7}, "Fe 3d": {"electrons_per_atom": 6.9, "centre_eV": -1.61, "lower_mark_eV": -4.9, "upper_mark_eV": -0.9}, "S 3p": {"electrons_per_atom": 4.4, "centre_eV": -5.61, "lower_mark_eV": -7.3, "upper_mark_eV": -2.9}}, "states_at_the_fermi_level_per_eV_per_atom": 0.3, "mean_states_per_eV_per_atom_in_ranges_from_the_fermi_level": {"−1.5 to 0 eV": 1.26, "−0.3 to 0 eV": 0.41, "0 to 0.3 eV": 0.39, "0 to 1.5 eV": 0.76}, "shares_at_the_fermi_level_percent": {"Co 3d": 74, "S 3p": 16, "Ni 3d": 2, "Fe 3d": 1, "the rest": 6}, "states_at_the_fermi_level_per_eV_per_atom_of_its_element": {"Ni 3d": 0.24, "Co 3d": 0.47, "Fe 3d": 0.096, "S 3p": 0.1}}, "structure": {"cell": {"a": 6.89, "c": 9.754}, "sites": [["Ni", "1a", 0, 0, 0], ["Co", "8s", 0.2519, 0, 0.3748], ["Co", "8t", 0.2471, 0.5, 0.1274], ["Fe", "1d", 0.5, 0.5, 0.5], ["S", "2g", 0, 0, 0.2427], ["S", "2h", 0.5, 0.5, 0.2639], ["S", "4i", 0, 0.5, 0.2525], ["S", "4j", 0.2423, 0.2423, 0], ["S", "4k", 0.2637, 0.2637, 0.5]], "relaxed_in": "r²SCAN", "starting_structure": "a calculated one from the Materials Project"}, "ground_state": {"method": "r²SCAN", "program": "our DFT code", "energy_above_hull_meV_per_atom": 72, "magnetic_order": "antiferromagnetic", "kind_of_order_is_decided_in_this_method": false}, "notes_on_the_results": {"notes": ["Within 1.5 eV of the Fermi level the density of states, per eV and atom and averaged over about 0.1 eV, is highest (2.37) at −1.00 eV. It stays above half of that from −1.78 to −0.68 eV, which reaches beyond those 1.5 eV. Within 1.5 eV of the Fermi level it is lowest (0.30) at the Fermi level.", "The remaining notes are on the crystal's structure and ground state.", "The magnetic order is undecided, since the lowest states are too close to rank with confidence. DFT often gives a metal weak moments that the real one lacks, so this one's may not be real."]}, "run_times": {"this_property": ["Our DFT code, r²SCAN single point with density of states (34 atoms, 100 k-points, 700-point k-mesh for the density of states, spin-polarised): 12 min on 16 vCPUs (Intel Xeon)."]}}